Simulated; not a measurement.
{"material": "amorphous Nb₀.₈P₀.₂O₂.₅ on 4H-SiC", "family": "amorphous insulators on GaN and silicon carbide", "design": {"channel": "4H-SiC", "host": "Nb", "guest": "P", "share": 0.2, "nitrogen": 0}, "what": "one periodic stack of amorphous Nb₀.₈P₀.₂O₂.₅ and 4H-SiC(0001), with two interfaces", "formula": "Nb21C120H24O77P5Si120", "method": "Quenched from the melt with the learned potential PET-MAD, and partly relaxed in r²SCAN with the channel's inner planes held. The barriers use this stack's line-up, HSE06 edges for the channel, and dielectric-dependent PBE0 edges for the vibrating glass. The channel is two mirrored halves, whose backs are capped with hydrogen and face each other across a gap.", "check_against_measurements": {"summary": "Barriers for holes were compared with 18 photoemission values from three groups, mostly of simple oxides on GaN. A change of insulator within one group's values was 0.63 eV off, against 1.03 eV for predicting no change, but among the metal oxides alone it was hardly better than predicting no change. Barriers for electrons failed the same check (1.6 eV off, no better than no change), and oxynitrides, the interface's own dipole and the other properties are unchecked.", "properties": {"barrier for holes": {"bar": "missed, with an error in a change of 0.63 eV, where 0.5 was allowed and predicting no change gives 1.03", "least_change_taken_as_resolved": "0.65 eV"}}, "failed": {"barrier for electrons": "an error in a change of 1.63 eV, against a bar of 0.50 and 1.60 for predicting no change"}}, "known_limit": "Against 12 measured cases on GaN and SiC, ten of this method's conduction edges were within about 0.8 eV, as often high as low. MgO's was about 3 eV too low, and that of an oxide of Al and Ti 1.5 eV too high. So a change in the barrier for electrons between insulators was no better than predicting none.", "caveats": ["By our own rule, a cell is partly crystallised if its cations' strongest Bragg peak is over half a perfect crystal's. Glassy ones have 0.15 to 0.4 of it, and some lie between.", "The hybrid's gaps of these glasses can miss those of real films by about 2 eV either way. Silica's is 9.9 eV against a measured 8.9 (Afanas'ev and Stesmans, 2000), and MgO's barriers on GaN are 2.3 eV for holes and 0.1 for electrons, against a measured 1.2 and 2.8 (Supardan and colleagues, 2019)."], "quench_ps": 13.8, "partly_crystallised": false, "strongest_bragg_peak_of_the_cations": 0.333, "barriers_ev": {"electrons": -0.085, "holes": 2.312}, "r2scan_gap_at_one_k_point_ev": 1.753, "largest_force_left_ev_angstrom": 0.575, "structure_from_learned_potential": {"lattice_angstrom": [[9.228, 5.328, 0.0], [-9.228, 5.328, 0.0], [0.0, 0.0, 48.59]], "sites_fractional": [["Si", 0.9984, 0.4977, 0.5649], ["Si", 0.164, 0.8339, 0.5642], ["Si", 0.9984, 0.003, 0.5638], ["Si", 0.1622, 0.3341, 0.5627], ["Si", 0.3324, 0.6699, 0.5644], ["Si", 0.331, 0.1724, 0.5636], ["Si", 0.4979, 0.5018, 0.5638], ["Si", 0.6604, 0.8331, 0.5638], ["Si", 0.4977, 1.0, 0.564], ["Si", 0.666, 0.3376, 0.5648], ["Si", 0.831, 0.6662, 0.5651], ["Si", 0.8349, 0.1714, 0.5652], ["C", 0.164, 0.6672, 0.5518], ["C", 0.3309, 0.0028, 0.5519], ["C", 0.1639, 0.1676, 0.5502], ["C", 0.3319, 0.5016, 0.5516], ["C", 0.4971, 0.8347, 0.55], ["C", 0.4993, 0.3357, 0.5511], ["C", 0.6655, 0.6678, 0.5514], ["C", 0.8307, 0.0013, 0.5522], ["C", 0.666, 0.1695, 0.5525], ["C", 0.8335, 0.5016, 0.5517], ["C", 0.997, 0.8343, 0.5521], ["C", 0.9978, 0.3344, 0.5501], ["Si", 0.1661, 0.6666, 0.5126], ["Si", 0.3329, 0.0003, 0.5125], ["Si", 0.166, 0.1666, 0.5118], ["Si", 0.3333, 0.5006, 0.5124], ["Si", 0.4994, 0.8335, 0.5119], ["Si", 0.5001, 0.3338, 0.5122], ["Si", 0.6665, 0.6667, 0.5124], ["Si", 0.8329, 0.0005, 0.5126], ["Si", 0.6669, 0.1674, 0.5129], ["Si", 0.8335, 0.5002, 0.5126], ["Si", 0.9992, 0.8332, 0.5126], ["Si", 0.9993, 0.3335, 0.512], ["C", 0.1667, 0.5, 0.4993], ["C", 0.3333, 0.8333, 0.4993], ["C", 0.1667, 1.0, 0.4993], ["C", 0.3333, 0.3333, 0.4993], ["C", 0.5, 0.6667, 0.4993], ["C", 0.5, 0.1667, 0.4993], ["C", 0.6667, 0.5, 0.4993], ["C", 0.8333, 0.8333, 0.4993], ["C", 0.6667, 1.0, 0.4993], ["C", 0.8333, 0.3333, 0.4993], ["C", 0.0, 0.6667, 0.4993], ["C", 0.0, 0.1667, 0.4993], ["Si", 0.1667, 0.5, 0.4603], ["Si", 0.3333, 0.8333, 0.4603], ["Si", 0.1667, 1.0, 0.4603], ["Si", 0.3333, 0.3333, 0.4603], ["Si", 0.5, 0.6667, 0.4603], ["Si", 0.5, 0.1667, 0.4603], ["Si", 0.6667, 0.5, 0.4603], ["Si", 0.8333, 0.8333, 0.4603], ["Si", 0.6667, 1.0, 0.4603], ["Si", 0.8333, 0.3333, 0.4603], ["Si", 0.0, 0.6667, 0.4603], ["Si", 0.0, 0.1667, 0.4603], ["C", 0.1667, 0.6667, 0.4474], ["C", 0.3333, 0.0, 0.4474], ["C", 0.1667, 0.1667, 0.4474], ["C", 0.3333, 0.5, 0.4474], ["C", 0.5, 0.8333, 0.4474], ["C", 0.5, 0.3333, 0.4474], ["C", 0.6667, 0.6667, 0.4474], ["C", 0.8333, 0.0, 0.4474], ["C", 0.6667, 0.1667, 0.4474], ["C", 0.8333, 0.5, 0.4474], ["C", 0.0, 0.8333, 0.4474], ["C", 0.0, 0.3333, 0.4474], ["Si", 0.1667, 0.6667, 0.4085], ["Si", 0.3333, 0.0, 0.4085], ["Si", 0.1667, 0.1667, 0.4085], ["Si", 0.3333, 0.5, 0.4085], ["Si", 0.5, 0.8333, 0.4085], ["Si", 0.5, 0.3333, 0.4085], ["Si", 0.6667, 0.6667, 0.4085], ["Si", 0.8333, 0.0, 0.4085], ["Si", 0.6667, 0.1667, 0.4085], ["Si", 0.8333, 0.5, 0.4085], ["Si", 0.0, 0.8333, 0.4085], ["Si", 0.0, 0.3333, 0.4085], ["C", 1.0, 0.5, 0.3957], ["C", 0.1667, 0.8333, 0.3957], ["C", 0.0, 0.0, 0.3957], ["C", 0.1667, 0.3333, 0.3957], ["C", 0.3333, 0.6667, 0.3957], ["C", 0.3333, 0.1667, 0.3957], ["C", 0.5, 0.5, 0.3957], ["C", 0.6667, 0.8333, 0.3957], ["C", 0.5, 1.0, 0.3957], ["C", 0.6667, 0.3333, 0.3957], ["C", 0.8333, 0.6667, 0.3957], ["C", 0.8333, 0.1667, 0.3957], ["Si", 1.0, 0.5, 0.3567], ["Si", 0.1667, 0.8333, 0.3567], ["Si", 0.0, 0.0, 0.3567], ["Si", 0.1667, 0.3333, 0.3567], ["Si", 0.3333, 0.6667, 0.3567], ["Si", 0.3333, 0.1667, 0.3567], ["Si", 0.5, 0.5, 0.3567], ["Si", 0.6667, 0.8333, 0.3567], ["Si", 0.5, 1.0, 0.3567], ["Si", 0.6667, 0.3333, 0.3567], ["Si", 0.8333, 0.6667, 0.3567], ["Si", 0.8333, 0.1667, 0.3567], ["C", 0.1667, 0.6667, 0.3437], ["C", 0.3333, 0.0, 0.3437], ["C", 0.1667, 0.1667, 0.3437], ["C", 0.3333, 0.5, 0.3437], ["C", 0.5, 0.8333, 0.3437], ["C", 0.5, 0.3333, 0.3437], ["C", 0.6667, 0.6667, 0.3437], ["C", 0.8333, 0.0, 0.3437], ["C", 0.6667, 0.1667, 0.3437], ["C", 0.8333, 0.5, 0.3437], ["C", 0.0, 0.8333, 0.3437], ["C", 0.0, 0.3333, 0.3437], ["H", 0.1667, 0.6667, 0.3217], ["H", 0.3333, 0.0, 0.3217], ["H", 0.1667, 0.1667, 0.3217], ["H", 0.3333, 0.5, 0.3217], ["H", 0.5, 0.8333, 0.3217], ["H", 0.5, 0.3333, 0.3217], ["H", 0.6667, 0.6667, 0.3217], ["H", 0.8333, 0.0, 0.3217], ["H", 0.6667, 0.1667, 0.3217], ["H", 0.8333, 0.5, 0.3217], ["H", 0.0, 0.8333, 0.3217], ["H", 0.0, 0.3333, 0.3217], ["Si", 0.0022, 0.501, 0.0008], ["Si", 0.1652, 0.8339, 0.0008], ["Si", 0.9999, 0.0005, 0.9998], ["Si", 0.1661, 0.3385, 0.0015], ["Si", 0.3332, 0.6676, 0.9993], ["Si", 0.3359, 0.1717, 0.9999], ["Si", 0.4979, 0.4982, 0.0003], ["Si", 0.6705, 0.8365, 0.9985], ["Si", 0.4953, 0.9994, 0.9986], ["Si", 0.6719, 0.3359, 0.0002], ["Si", 0.8338, 0.6705, 0.9993], ["Si", 0.8352, 0.1704, 0.9999], ["C", 0.1681, 0.668, 0.0133], ["C", 0.3321, 0.0036, 0.0127], ["C", 0.1682, 0.1696, 0.0121], ["C", 0.3355, 0.5033, 0.0133], ["C", 0.5011, 0.8349, 0.0116], ["C", 0.503, 0.3349, 0.0127], ["C", 0.6645, 0.6663, 0.0121], ["C", 0.8345, 0.0028, 0.0127], ["C", 0.6646, 0.1657, 0.0123], ["C", 0.8355, 0.5038, 0.0128], ["C", 0.9996, 0.8345, 0.0133], ["C", 0.9997, 0.3347, 0.0142], ["Si", 0.1669, 0.6667, 0.0519], ["Si", 0.3332, 0.001, 0.0516], ["Si", 0.1667, 0.1667, 0.0516], ["Si", 0.3341, 0.5013, 0.052], ["Si", 0.5005, 0.8337, 0.051], ["Si", 0.5007, 0.3335, 0.0518], ["Si", 0.6661, 0.6666, 0.0514], ["Si", 0.8333, 0.0004, 0.0515], ["Si", 0.666, 0.166, 0.0514], ["Si", 0.8338, 0.501, 0.0517], ["Si", 0.9997, 0.8333, 0.0518], ["Si", 0.9997, 0.3334, 0.0523], ["C", 0.1667, 0.5, 0.0647], ["C", 0.3333, 0.8333, 0.0647], ["C", 0.1667, 1.0, 0.0647], ["C", 0.3333, 0.3333, 0.0647], ["C", 0.5, 0.6667, 0.0647], ["C", 0.5, 0.1667, 0.0647], ["C", 0.6667, 0.5, 0.0647], ["C", 0.8333, 0.8333, 0.0647], ["C", 0.6667, 1.0, 0.0647], ["C", 0.8333, 0.3333, 0.0647], ["C", 0.0, 0.6667, 0.0647], ["C", 0.0, 0.1667, 0.0647], ["Si", 0.1667, 0.5, 0.1036], ["Si", 0.3333, 0.8333, 0.1036], ["Si", 0.1667, 1.0, 0.1036], ["Si", 0.3333, 0.3333, 0.1036], ["Si", 0.5, 0.6667, 0.1036], ["Si", 0.5, 0.1667, 0.1036], ["Si", 0.6667, 0.5, 0.1036], ["Si", 0.8333, 0.8333, 0.1036], ["Si", 0.6667, 1.0, 0.1036], ["Si", 0.8333, 0.3333, 0.1036], ["Si", 0.0, 0.6667, 0.1036], ["Si", 0.0, 0.1667, 0.1036], ["C", 0.1667, 0.6667, 0.1166], ["C", 0.3333, 0.0, 0.1166], ["C", 0.1667, 0.1667, 0.1166], ["C", 0.3333, 0.5, 0.1166], ["C", 0.5, 0.8333, 0.1166], ["C", 0.5, 0.3333, 0.1166], ["C", 0.6667, 0.6667, 0.1166], ["C", 0.8333, 0.0, 0.1166], ["C", 0.6667, 0.1667, 0.1166], ["C", 0.8333, 0.5, 0.1166], ["C", 0.0, 0.8333, 0.1166], ["C", 0.0, 0.3333, 0.1166], ["Si", 0.1667, 0.6667, 0.1555], ["Si", 0.3333, 0.0, 0.1555], ["Si", 0.1667, 0.1667, 0.1555], ["Si", 0.3333, 0.5, 0.1555], ["Si", 0.5, 0.8333, 0.1555], ["Si", 0.5, 0.3333, 0.1555], ["Si", 0.6667, 0.6667, 0.1555], ["Si", 0.8333, 0.0, 0.1555], ["Si", 0.6667, 0.1667, 0.1555], ["Si", 0.8333, 0.5, 0.1555], ["Si", 0.0, 0.8333, 0.1555], ["Si", 0.0, 0.3333, 0.1555], ["C", 1.0, 0.5, 0.1683], ["C", 0.1667, 0.8333, 0.1683], ["C", 0.0, 0.0, 0.1683], ["C", 0.1667, 0.3333, 0.1683], ["C", 0.3333, 0.6667, 0.1683], ["C", 0.3333, 0.1667, 0.1683], ["C", 0.5, 0.5, 0.1683], ["C", 0.6667, 0.8333, 0.1683], ["C", 0.5, 1.0, 0.1683], ["C", 0.6667, 0.3333, 0.1683], ["C", 0.8333, 0.6667, 0.1683], ["C", 0.8333, 0.1667, 0.1683], ["Si", 1.0, 0.5, 0.2073], ["Si", 0.1667, 0.8333, 0.2073], ["Si", 0.0, 0.0, 0.2073], ["Si", 0.1667, 0.3333, 0.2073], ["Si", 0.3333, 0.6667, 0.2073], ["Si", 0.3333, 0.1667, 0.2073], ["Si", 0.5, 0.5, 0.2073], ["Si", 0.6667, 0.8333, 0.2073], ["Si", 0.5, 1.0, 0.2073], ["Si", 0.6667, 0.3333, 0.2073], ["Si", 0.8333, 0.6667, 0.2073], ["Si", 0.8333, 0.1667, 0.2073], ["C", 0.1667, 0.6667, 0.2203], ["C", 0.3333, 0.0, 0.2203], ["C", 0.1667, 0.1667, 0.2203], ["C", 0.3333, 0.5, 0.2203], ["C", 0.5, 0.8333, 0.2203], ["C", 0.5, 0.3333, 0.2203], ["C", 0.6667, 0.6667, 0.2203], ["C", 0.8333, 0.0, 0.2203], ["C", 0.6667, 0.1667, 0.2203], ["C", 0.8333, 0.5, 0.2203], ["C", 0.0, 0.8333, 0.2203], ["C", 0.0, 0.3333, 0.2203], ["H", 0.1667, 0.6667, 0.2423], ["H", 0.3333, 0.0, 0.2423], ["H", 0.1667, 0.1667, 0.2423], ["H", 0.3333, 0.5, 0.2423], ["H", 0.5, 0.8333, 0.2423], ["H", 0.5, 0.3333, 0.2423], ["H", 0.6667, 0.6667, 0.2423], ["H", 0.8333, 0.0, 0.2423], ["H", 0.6667, 0.1667, 0.2423], ["H", 0.8333, 0.5, 0.2423], ["H", 0.0, 0.8333, 0.2423], ["H", 0.0, 0.3333, 0.2423], ["O", 0.1646, 0.7433, 0.708], ["O", 0.0921, 0.4943, 0.7094], ["Nb", 0.893, 0.3373, 0.8343], ["O", 0.7416, 0.1113, 0.7099], ["O", 0.6929, 0.9619, 0.8818], ["O", 0.0381, 0.3409, 0.7715], ["Nb", 0.2688, 0.5872, 0.8505], ["O", 0.321, 0.6618, 0.9653], ["O", 0.5856, 0.2227, 0.7098], ["O", 0.0897, 0.4371, 0.8231], ["Nb", 0.4968, 0.8389, 0.6209], ["O", 0.6632, 0.361, 0.5985], ["O", 0.3588, 0.6708, 0.7192], ["O", 0.8411, 0.1954, 0.9669], ["Nb", 0.2075, 0.4779, 0.9364], ["Nb", 0.1605, 0.162, 0.6205], ["O", 0.9976, 0.479, 0.5983], ["O", 0.2292, 0.8736, 0.9105], ["O", 0.8307, 0.3511, 0.7347], ["O", 0.3605, 0.2528, 0.6874], ["O", 0.387, 0.5756, 0.9118], ["Nb", 0.0039, 0.5779, 0.6818], ["O", 0.6934, 0.3442, 0.9663], ["Nb", 0.2046, 0.5256, 0.783], ["O", 0.8191, 0.5028, 0.6891], ["O", 0.9232, 0.2442, 0.8643], ["Nb", 0.3093, 0.8369, 0.9407], ["O", 0.9929, 0.9874, 0.9666], ["O", 0.658, 0.8301, 0.6844], ["O", 0.1132, 0.2718, 0.6435], ["P", 0.7576, 0.5475, 0.8543], ["O", 0.1747, 0.3619, 0.9686], ["O", 0.3423, 0.6828, 0.5976], ["O", 0.846, 0.2298, 0.6525], ["O", 0.4852, 0.8652, 0.9214], ["O", 0.2032, 0.0471, 0.6445], ["O", 0.9111, 0.0294, 0.9182], ["O", 0.7756, 0.4069, 0.8508], ["O", 0.8548, 0.1894, 0.5986], ["O", 0.506, 0.5005, 0.5984], ["P", 0.6954, 0.2034, 0.7267], ["O", 0.7408, 0.1971, 0.9161], ["O", 0.4502, 0.7313, 0.863], ["O", 0.6376, 0.8272, 0.597], ["O", 0.3203, 0.1922, 0.5972], ["O", 0.6939, 0.8402, 0.9654], ["Nb", 0.8505, 0.8445, 0.9412], ["O", 0.8954, 0.6495, 0.8717], ["O", 0.1497, 0.3233, 0.5963], ["O", 0.0436, 0.497, 0.6514], ["O", 0.0315, 0.3501, 0.9212], ["O", 0.6364, 0.7329, 0.7464], ["O", 0.65, 0.9686, 0.6422], ["Nb", 0.9867, 0.3343, 0.6257], ["P", 0.2035, 0.6397, 0.7226], ["O", 0.2996, 0.4381, 0.8637], ["O", 0.8711, 0.445, 0.7958], ["O", 0.1401, 0.621, 0.8697], ["Nb", 0.8453, 0.3004, 0.774], ["O", 0.7423, 0.6087, 0.8286], ["O", 0.5333, 0.4396, 0.73], ["Nb", 0.1846, 0.8663, 0.6363], ["O", 0.8195, 0.6534, 0.599], ["Nb", 0.5417, 0.7684, 0.8991], ["O", 0.5273, 0.5674, 0.6887], ["O", 0.3125, 0.6532, 0.812], ["O", 0.9333, 0.0369, 0.6713], ["O", 0.6498, 0.141, 0.7562], ["O", 0.8006, 0.1872, 0.8093], ["O", 0.476, 0.4695, 0.9656], ["Nb", 0.8401, 0.3462, 0.9433], ["O", 0.8337, 0.6887, 0.9661], ["O", 0.1747, 0.6371, 0.9247], ["O", 0.5207, 0.3539, 0.9239], ["O", 0.013, 0.0208, 0.5983], ["O", 0.464, 0.9841, 0.9657], ["O", 0.1553, 0.8333, 0.5982], ["O", 0.1726, 0.8307, 0.9674], ["Nb", 0.5388, 0.3669, 0.6929], ["O", 0.4621, 0.6833, 0.6495], ["O", 0.9666, 0.791, 0.9192], ["O", 0.0001, 0.4876, 0.9673], ["Nb", 0.4204, 0.3839, 0.8876], ["O", 0.6179, 0.4934, 0.8734], ["O", 0.346, 0.5104, 0.7655], ["Nb", 0.0346, 0.6816, 0.9013], ["Nb", 0.8416, 0.123, 0.8969], ["O", 0.3518, 0.2145, 0.8752], ["O", 0.1775, 0.6379, 0.7549], ["Nb", 0.6537, 0.508, 0.6205], ["O", 0.6925, 0.7487, 0.9136], ["O", 0.4914, 0.986, 0.5974], ["O", 0.3454, 0.8612, 0.6449], ["O", 0.288, 0.3252, 0.927], ["O", 0.6885, 0.674, 0.647], ["O", 0.3528, 0.1982, 0.9649], ["O", 0.5913, 0.3963, 0.6524], ["Nb", 0.4892, 0.59, 0.7327], ["Nb", 0.7794, 0.0479, 0.6734], ["O", 0.8973, 0.5075, 0.9179], ["P", 0.5867, 0.6931, 0.6669], ["P", 0.4114, 0.3341, 0.9459], ["O", 0.0348, 0.743, 0.6588]]}, "structure_after_r2scan": {"lattice_angstrom": [[9.228, 5.328, 0.0], [-9.228, 5.328, 0.0], [0.0, 0.0, 48.59]], "sites_fractional": [["Si", 0.0013, 0.4979, 0.5636], ["Si", 0.1654, 0.8325, 0.5647], ["Si", 0.0006, 0.0019, 0.5637], ["Si", 0.1624, 0.3303, 0.562], ["Si", 0.3349, 0.6682, 0.5644], ["Si", 0.3297, 0.1697, 0.5646], ["Si", 0.5003, 0.4995, 0.5642], ["Si", 0.6642, 0.8331, 0.5639], ["Si", 0.4995, 0.9981, 0.5644], ["Si", 0.6672, 0.3345, 0.5639], ["Si", 0.8334, 0.6644, 0.5642], ["Si", 0.8369, 0.1713, 0.5649], ["C", 0.1674, 0.6674, 0.5517], ["C", 0.3325, 0.0015, 0.5525], ["C", 0.1652, 0.1658, 0.5498], ["C", 0.3333, 0.4997, 0.5519], ["C", 0.4994, 0.8333, 0.5502], ["C", 0.4992, 0.333, 0.5514], ["C", 0.667, 0.6668, 0.5515], ["C", 0.8327, 0.0009, 0.5521], ["C", 0.6668, 0.1668, 0.5523], ["C", 0.8347, 0.4996, 0.551], ["C", 0.9991, 0.833, 0.5519], ["C", 0.9993, 0.3336, 0.5496], ["Si", 0.167, 0.6669, 0.5125], ["Si", 0.3331, 0.0002, 0.5128], ["Si", 0.1663, 0.1662, 0.5117], ["Si", 0.3337, 0.5002, 0.5125], ["Si", 0.4998, 0.8332, 0.5121], ["Si", 0.4996, 0.3331, 0.5124], ["Si", 0.6666, 0.6666, 0.5125], ["Si", 0.8331, 0.0005, 0.5127], ["Si", 0.6669, 0.1666, 0.5128], ["Si", 0.8337, 0.4998, 0.5123], ["Si", 0.9997, 0.8331, 0.5125], ["Si", 0.9994, 0.3331, 0.5117], ["C", 0.1667, 0.5, 0.4993], ["C", 0.3333, 0.8333, 0.4993], ["C", 0.1667, 1.0, 0.4993], ["C", 0.3333, 0.3333, 0.4993], ["C", 0.5, 0.6667, 0.4993], ["C", 0.5, 0.1667, 0.4993], ["C", 0.6667, 0.5, 0.4993], ["C", 0.8333, 0.8333, 0.4993], ["C", 0.6667, 1.0, 0.4993], ["C", 0.8333, 0.3333, 0.4993], ["C", 0.0, 0.6667, 0.4993], ["C", 0.0, 0.1667, 0.4993], ["Si", 0.1667, 0.5, 0.4603], ["Si", 0.3333, 0.8333, 0.4603], ["Si", 0.1667, 1.0, 0.4603], ["Si", 0.3333, 0.3333, 0.4603], ["Si", 0.5, 0.6667, 0.4603], ["Si", 0.5, 0.1667, 0.4603], ["Si", 0.6667, 0.5, 0.4603], ["Si", 0.8333, 0.8333, 0.4603], ["Si", 0.6667, 1.0, 0.4603], ["Si", 0.8333, 0.3333, 0.4603], ["Si", 0.0, 0.6667, 0.4603], ["Si", 0.0, 0.1667, 0.4603], ["C", 0.1667, 0.6667, 0.4474], ["C", 0.3333, 0.0, 0.4474], ["C", 0.1667, 0.1667, 0.4474], ["C", 0.3333, 0.5, 0.4474], ["C", 0.5, 0.8333, 0.4474], ["C", 0.5, 0.3333, 0.4474], ["C", 0.6667, 0.6667, 0.4474], ["C", 0.8333, 0.0, 0.4474], ["C", 0.6667, 0.1667, 0.4474], ["C", 0.8333, 0.5, 0.4474], ["C", 0.0, 0.8333, 0.4474], ["C", 0.0, 0.3333, 0.4474], ["Si", 0.1667, 0.6667, 0.4085], ["Si", 0.3333, 0.0, 0.4085], ["Si", 0.1667, 0.1667, 0.4085], ["Si", 0.3333, 0.5, 0.4085], ["Si", 0.5, 0.8333, 0.4085], ["Si", 0.5, 0.3333, 0.4085], ["Si", 0.6667, 0.6667, 0.4085], ["Si", 0.8333, 0.0, 0.4085], ["Si", 0.6667, 0.1667, 0.4085], ["Si", 0.8333, 0.5, 0.4085], ["Si", 0.0, 0.8333, 0.4085], ["Si", 0.0, 0.3333, 0.4085], ["C", 1.0, 0.5, 0.3957], ["C", 0.1667, 0.8333, 0.3957], ["C", 0.0, 0.0, 0.3957], ["C", 0.1667, 0.3333, 0.3957], ["C", 0.3333, 0.6667, 0.3957], ["C", 0.3333, 0.1667, 0.3957], ["C", 0.5, 0.5, 0.3957], ["C", 0.6667, 0.8333, 0.3957], ["C", 0.5, 1.0, 0.3957], ["C", 0.6667, 0.3333, 0.3957], ["C", 0.8333, 0.6667, 0.3957], ["C", 0.8333, 0.1667, 0.3957], ["Si", 1.0, 0.5, 0.3567], ["Si", 0.1667, 0.8333, 0.3567], ["Si", 0.0, 0.0, 0.3567], ["Si", 0.1667, 0.3333, 0.3567], ["Si", 0.3333, 0.6667, 0.3567], ["Si", 0.3333, 0.1667, 0.3567], ["Si", 0.5, 0.5, 0.3567], ["Si", 0.6667, 0.8333, 0.3567], ["Si", 0.5, 1.0, 0.3567], ["Si", 0.6667, 0.3333, 0.3567], ["Si", 0.8333, 0.6667, 0.3567], ["Si", 0.8333, 0.1667, 0.3567], ["C", 0.1667, 0.6667, 0.3437], ["C", 0.3333, 0.0, 0.3437], ["C", 0.1667, 0.1667, 0.3437], ["C", 0.3333, 0.5, 0.3437], ["C", 0.5, 0.8333, 0.3437], ["C", 0.5, 0.3333, 0.3437], ["C", 0.6667, 0.6667, 0.3437], ["C", 0.8333, 0.0, 0.3437], ["C", 0.6667, 0.1667, 0.3437], ["C", 0.8333, 0.5, 0.3437], ["C", 0.0, 0.8333, 0.3437], ["C", 0.0, 0.3333, 0.3437], ["H", 0.1667, 0.6667, 0.3217], ["H", 0.3333, 0.0, 0.3217], ["H", 0.1667, 0.1667, 0.3217], ["H", 0.3333, 0.5, 0.3217], ["H", 0.5, 0.8333, 0.3217], ["H", 0.5, 0.3333, 0.3217], ["H", 0.6667, 0.6667, 0.3217], ["H", 0.8333, 0.0, 0.3217], ["H", 0.6667, 0.1667, 0.3217], ["H", 0.8333, 0.5, 0.3217], ["H", 0.0, 0.8333, 0.3217], ["H", 0.0, 0.3333, 0.3217], ["Si", 0.0014, 0.499, 0.0005], ["Si", 0.1636, 0.8325, 0.0009], ["Si", 0.9978, 0.999, 0.0002], ["Si", 0.1657, 0.3368, 0.0009], ["Si", 0.331, 0.6668, 0.9993], ["Si", 0.3345, 0.1704, 0.0001], ["Si", 0.4975, 0.4969, 0.0003], ["Si", 0.6665, 0.8349, 0.9998], ["Si", 0.4937, 0.9982, 0.9989], ["Si", 0.6706, 0.3342, 0.0006], ["Si", 0.832, 0.6693, 0.9996], ["Si", 0.8334, 0.1685, 0.0002], ["C", 0.1663, 0.6666, 0.0132], ["C", 0.3308, 0.0025, 0.0127], ["C", 0.1665, 0.1681, 0.012], ["C", 0.3346, 0.5022, 0.0129], ["C", 0.4985, 0.8336, 0.0119], ["C", 0.5021, 0.3338, 0.0128], ["C", 0.6631, 0.6651, 0.0124], ["C", 0.8326, 0.0014, 0.0129], ["C", 0.6634, 0.1641, 0.0124], ["C", 0.835, 0.503, 0.0125], ["C", 0.9984, 0.8334, 0.0133], ["C", 0.9992, 0.333, 0.0139], ["Si", 0.1665, 0.6663, 0.0518], ["Si", 0.3329, 0.0008, 0.0517], ["Si", 0.1663, 0.1664, 0.0515], ["Si", 0.3339, 0.5011, 0.0518], ["Si", 0.4997, 0.8333, 0.0513], ["Si", 0.5006, 0.3333, 0.0519], ["Si", 0.6656, 0.6661, 0.0516], ["Si", 0.8331, 0.0004, 0.0517], ["Si", 0.6657, 0.1656, 0.0515], ["Si", 0.834, 0.501, 0.0516], ["Si", 0.9995, 0.833, 0.0519], ["Si", 0.9998, 0.3331, 0.0522], ["C", 0.1667, 0.5, 0.0647], ["C", 0.3333, 0.8333, 0.0647], ["C", 0.1667, 1.0, 0.0647], ["C", 0.3333, 0.3333, 0.0647], ["C", 0.5, 0.6667, 0.0647], ["C", 0.5, 0.1667, 0.0647], ["C", 0.6667, 0.5, 0.0647], ["C", 0.8333, 0.8333, 0.0647], ["C", 0.6667, 1.0, 0.0647], ["C", 0.8333, 0.3333, 0.0647], ["C", 0.0, 0.6667, 0.0647], ["C", 0.0, 0.1667, 0.0647], ["Si", 0.1667, 0.5, 0.1036], ["Si", 0.3333, 0.8333, 0.1036], ["Si", 0.1667, 1.0, 0.1036], ["Si", 0.3333, 0.3333, 0.1036], ["Si", 0.5, 0.6667, 0.1036], ["Si", 0.5, 0.1667, 0.1036], ["Si", 0.6667, 0.5, 0.1036], ["Si", 0.8333, 0.8333, 0.1036], ["Si", 0.6667, 1.0, 0.1036], ["Si", 0.8333, 0.3333, 0.1036], ["Si", 0.0, 0.6667, 0.1036], ["Si", 0.0, 0.1667, 0.1036], ["C", 0.1667, 0.6667, 0.1166], ["C", 0.3333, 0.0, 0.1166], ["C", 0.1667, 0.1667, 0.1166], ["C", 0.3333, 0.5, 0.1166], ["C", 0.5, 0.8333, 0.1166], ["C", 0.5, 0.3333, 0.1166], ["C", 0.6667, 0.6667, 0.1166], ["C", 0.8333, 0.0, 0.1166], ["C", 0.6667, 0.1667, 0.1166], ["C", 0.8333, 0.5, 0.1166], ["C", 0.0, 0.8333, 0.1166], ["C", 0.0, 0.3333, 0.1166], ["Si", 0.1667, 0.6667, 0.1555], ["Si", 0.3333, 0.0, 0.1555], ["Si", 0.1667, 0.1667, 0.1555], ["Si", 0.3333, 0.5, 0.1555], ["Si", 0.5, 0.8333, 0.1555], ["Si", 0.5, 0.3333, 0.1555], ["Si", 0.6667, 0.6667, 0.1555], ["Si", 0.8333, 0.0, 0.1555], ["Si", 0.6667, 0.1667, 0.1555], ["Si", 0.8333, 0.5, 0.1555], ["Si", 0.0, 0.8333, 0.1555], ["Si", 0.0, 0.3333, 0.1555], ["C", 1.0, 0.5, 0.1683], ["C", 0.1667, 0.8333, 0.1683], ["C", 0.0, 0.0, 0.1683], ["C", 0.1667, 0.3333, 0.1683], ["C", 0.3333, 0.6667, 0.1683], ["C", 0.3333, 0.1667, 0.1683], ["C", 0.5, 0.5, 0.1683], ["C", 0.6667, 0.8333, 0.1683], ["C", 0.5, 1.0, 0.1683], ["C", 0.6667, 0.3333, 0.1683], ["C", 0.8333, 0.6667, 0.1683], ["C", 0.8333, 0.1667, 0.1683], ["Si", 1.0, 0.5, 0.2073], ["Si", 0.1667, 0.8333, 0.2073], ["Si", 0.0, 0.0, 0.2073], ["Si", 0.1667, 0.3333, 0.2073], ["Si", 0.3333, 0.6667, 0.2073], ["Si", 0.3333, 0.1667, 0.2073], ["Si", 0.5, 0.5, 0.2073], ["Si", 0.6667, 0.8333, 0.2073], ["Si", 0.5, 1.0, 0.2073], ["Si", 0.6667, 0.3333, 0.2073], ["Si", 0.8333, 0.6667, 0.2073], ["Si", 0.8333, 0.1667, 0.2073], ["C", 0.1667, 0.6667, 0.2203], ["C", 0.3333, 0.0, 0.2203], ["C", 0.1667, 0.1667, 0.2203], ["C", 0.3333, 0.5, 0.2203], ["C", 0.5, 0.8333, 0.2203], ["C", 0.5, 0.3333, 0.2203], ["C", 0.6667, 0.6667, 0.2203], ["C", 0.8333, 0.0, 0.2203], ["C", 0.6667, 0.1667, 0.2203], ["C", 0.8333, 0.5, 0.2203], ["C", 0.0, 0.8333, 0.2203], ["C", 0.0, 0.3333, 0.2203], ["H", 0.1667, 0.6667, 0.2423], ["H", 0.3333, 0.0, 0.2423], ["H", 0.1667, 0.1667, 0.2423], ["H", 0.3333, 0.5, 0.2423], ["H", 0.5, 0.8333, 0.2423], ["H", 0.5, 0.3333, 0.2423], ["H", 0.6667, 0.6667, 0.2423], ["H", 0.8333, 0.0, 0.2423], ["H", 0.6667, 0.1667, 0.2423], ["H", 0.8333, 0.5, 0.2423], ["H", 0.0, 0.8333, 0.2423], ["H", 0.0, 0.3333, 0.2423], ["O", 0.1949, 0.7189, 0.7084], ["O", 0.1246, 0.4712, 0.7037], ["Nb", 0.9607, 0.3373, 0.8337], ["O", 0.8145, 0.1267, 0.7045], ["O", 0.6857, 0.9573, 0.8814], ["O", 0.0708, 0.2858, 0.7682], ["Nb", 0.2996, 0.5419, 0.8464], ["O", 0.318, 0.6638, 0.9651], ["O", 0.6386, 0.215, 0.7095], ["O", 0.1487, 0.3717, 0.8201], ["Nb", 0.5024, 0.8329, 0.6211], ["O", 0.668, 0.3528, 0.5977], ["O", 0.3878, 0.6428, 0.7173], ["O", 0.8368, 0.1889, 0.9668], ["Nb", 0.2013, 0.4769, 0.9363], ["Nb", 0.1518, 0.1484, 0.6233], ["O", 0.0077, 0.4852, 0.597], ["O", 0.2192, 0.8738, 0.9122], ["O", 0.8792, 0.3469, 0.7356], ["O", 0.4126, 0.2488, 0.6908], ["O", 0.3686, 0.5811, 0.9122], ["Nb", 0.0348, 0.5712, 0.6803], ["O", 0.6924, 0.3392, 0.9668], ["Nb", 0.2314, 0.4833, 0.7809], ["O", 0.8481, 0.4813, 0.6879], ["O", 0.9455, 0.2214, 0.8642], ["Nb", 0.309, 0.8375, 0.9412], ["O", 0.9835, 0.9838, 0.9668], ["O", 0.7166, 0.843, 0.6815], ["O", 0.1518, 0.2981, 0.6426], ["P", 0.7938, 0.5275, 0.8522], ["O", 0.1787, 0.3584, 0.9678], ["O", 0.3505, 0.681, 0.598], ["O", 0.8787, 0.2439, 0.6515], ["O", 0.4749, 0.8682, 0.9188], ["O", 0.2216, 0.0433, 0.6448], ["O", 0.8961, 0.0204, 0.919], ["O", 0.8312, 0.4036, 0.8463], ["O", 0.8593, 0.1952, 0.5983], ["O", 0.5134, 0.498, 0.5987], ["P", 0.7556, 0.198, 0.7241], ["O", 0.7421, 0.2018, 0.9145], ["O", 0.4579, 0.7112, 0.8614], ["O", 0.6458, 0.8287, 0.5975], ["O", 0.3106, 0.1833, 0.5978], ["O", 0.6824, 0.8381, 0.9663], ["Nb", 0.8334, 0.8419, 0.9432], ["O", 0.9305, 0.64, 0.8696], ["O", 0.1443, 0.3139, 0.5955], ["O", 0.0777, 0.5124, 0.6477], ["O", 0.0271, 0.3478, 0.921], ["O", 0.6644, 0.7306, 0.7459], ["O", 0.655, 0.9819, 0.6434], ["Nb", 0.0107, 0.3447, 0.6224], ["P", 0.2312, 0.607, 0.72], ["O", 0.3566, 0.4162, 0.8641], ["O", 0.9786, 0.4462, 0.7939], ["O", 0.1379, 0.5334, 0.8598], ["Nb", 0.8976, 0.2784, 0.773], ["O", 0.7657, 0.5891, 0.8279], ["O", 0.6014, 0.4495, 0.7292], ["Nb", 0.1927, 0.8606, 0.6368], ["O", 0.8252, 0.6472, 0.598], ["Nb", 0.5298, 0.7609, 0.8981], ["O", 0.5733, 0.5754, 0.6885], ["O", 0.3378, 0.6193, 0.8086], ["O", 0.9586, 0.0369, 0.6495], ["O", 0.7135, 0.1175, 0.7523], ["O", 0.8423, 0.1855, 0.8097], ["O", 0.4813, 0.4695, 0.9654], ["Nb", 0.8351, 0.3386, 0.9437], ["O", 0.8266, 0.687, 0.9662], ["O", 0.1651, 0.6366, 0.9244], ["O", 0.5308, 0.3407, 0.9264], ["O", 0.0147, 0.0156, 0.5975], ["O", 0.4628, 0.9822, 0.9658], ["O", 0.1578, 0.8273, 0.5987], ["O", 0.1679, 0.8276, 0.9674], ["Nb", 0.5936, 0.3647, 0.6928], ["O", 0.5005, 0.6941, 0.6506], ["O", 0.948, 0.7896, 0.9187], ["O", 0.002, 0.4825, 0.9669], ["Nb", 0.4626, 0.3523, 0.8869], ["O", 0.6611, 0.4578, 0.8729], ["O", 0.3783, 0.4801, 0.763], ["Nb", 0.0227, 0.6839, 0.9051], ["Nb", 0.8368, 0.1159, 0.8961], ["O", 0.3967, 0.1803, 0.8763], ["O", 0.1966, 0.586, 0.7519], ["Nb", 0.6644, 0.5014, 0.6193], ["O", 0.6755, 0.7398, 0.9145], ["O", 0.4971, 0.9799, 0.5978], ["O", 0.3502, 0.8467, 0.6449], ["O", 0.3051, 0.3311, 0.9254], ["O", 0.719, 0.673, 0.6453], ["O", 0.3502, 0.1971, 0.9652], ["O", 0.6186, 0.3952, 0.6521], ["Nb", 0.5293, 0.5782, 0.7318], ["Nb", 0.8163, 0.0531, 0.6658], ["O", 0.8843, 0.5086, 0.9205], ["P", 0.6284, 0.699, 0.6664], ["P", 0.4154, 0.3331, 0.9461], ["O", 0.0527, 0.7439, 0.662]]}, "definitions": "The barrier for holes is the channel's valence edge less the insulator's, and that for electrons is the insulator's conduction edge less the channel's. By our own rule, the glass's valence edge passes over one filled level for every 20 anions, which in oxides usually puts it 0.2 to 0.7 eV under the highest, and with nitrogen can put it further. Its conduction edge passes over up to as many empty levels that are spread over fewer than ten atoms.", "run_times": ["r²SCAN and HSE06 on the channel's crystal (8 atoms): 8 s on 16 vCPUs (Intel Xeon).", "melt, quench and vibrations of the glass with PET-MAD, 6 runs (105 atoms): 912 to 1,042 s each on 4 vCPUs (Intel Xeon).", "r²SCAN relaxation of the glass in the DFT code, 6 runs (105 atoms): 412 to 742 s each on 16 vCPUs (AMD EPYC, Intel Xeon).", "levels of the glass in the DFT code, once with HSE06 and twice with dielectric-dependent PBE0, 6 runs (105 atoms): 262 to 660 s each on 16 vCPUs (AMD EPYC).", "melt and quench of the insulator on the channel with PET-MAD, 10 runs (271 atoms): 1,289 to 2,453 s each on 16 vCPUs (AMD EPYC).", "r²SCAN relaxation of the stack in the DFT code, 10 runs (367 atoms): 304 to 1,024 s each on 16 vCPUs (AMD EPYC, Intel Xeon)."]}